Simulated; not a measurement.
{"formula": "Ca2AcUO6", "space_group": "R3", "property": "magnetic ground state among collinear orders", "method": {"name": "r²SCAN+U (U = 1 eV on uranium)", "program": "dft", "known_error": "On oxides and halides of Ce and uranium we have tested it on only two measured magnets, which are too few to give its error."}, "notes": ["The moments are spins alone, and a site's is that within a sphere whose radius is about 0.4 of its atom's shortest bond.", "The values with spin–orbit coupling rest on a further run, with no atom moved and the spins started along c. All the others leave it out. A small change in an actinide's spin doesn't show that the coupling matters little.", "The moments on uranium are the spins alone, without the orbital moment, which opposes the spin and is usually as large or larger. The real moments on uranium, and their order, may be quite different, or they may vanish.", "In our tests on UO₂, CeO₂ and CeF₃, the gap in r²SCAN+U was about 1 to 3 eV too narrow (against the measured gaps in Chen and Kaltsoyannis, J. Phys. Chem. C 126, 11426, 2022; Lukens et al., Chemical Science, 2023; and Itoh et al., Journal of Luminescence, 2009).", "With spin–orbit coupling a gap in r²SCAN+U is usually too narrow, so it needn't be nearer the real one than the gap without."], "caution": "Some of these results are doubtful; see the notes after them.", "values": {"magnetic_order": "ferromagnetic", "kind_of_order_is_decided_in_this_method": false, "net_moment_μB_per_formula_unit": 1.0, "magnetisation_T": 0.073, "site_moments_μB": {"U": 0.91}, "with_spin_orbit": {"sizes_of_spin_moments_μB": {"U": 0.85}, "net_spin_moment_μB_per_formula_unit": 0.94}, "without_it_on_the_same_k_points": {"sizes_of_spin_moments_μB": {"U": 0.91}, "net_spin_moment_μB_per_formula_unit": 1.0}, "list_of_orders": [{"order": "parallel spins", "energy_meV_per_magnetic_atom": 0}, {"order": "spins opposed in none of the U–U pairs at 5.98 Å and all at 6.21 Å", "energy_meV_per_magnetic_atom": 0.1}, {"order": "spins opposed in 2/3 of the U–U pairs at 5.98 Å and 1/3 at 6.21 Å", "energy_meV_per_magnetic_atom": 0.2}, {"order": "spins opposed in 2/3 of the U–U pairs at 5.98 Å and 2/3 at 6.21 Å", "energy_meV_per_magnetic_atom": 0.3}]}, "structure": {"cell": {"a": 5.98, "c": 15.482}, "sites": [["Ca", "3a", 0, 0, 0], ["Ca", "3a", 0, 0, 0.4908], ["Ac", "3a", 0, 0, 0.2191], ["U", "3a", 0, 0, 0.7041], ["O", "9b", 0.016, 0.7359, 0.6116], ["O", "9b", 0.0335, 0.3403, 0.7685]], "relaxed_in": "r²SCAN+U (U = 1 eV on uranium)", "starting_structure": "a calculated one from the Alexandria database"}, "ground_state": {"method": "r²SCAN+U", "program": "dft", "energy_above_hull_meV_per_atom": 43}, "notes_on_the_results": {"notes": ["By their coarse meshes of k-points, the list's energies can be several meV off.", "The lowest orders that were compared lie within 1 meV per magnetic atom of each other, so in this method the crystal would order only below about 10 K, if at all, unless other pairs of spins couple more strongly.", "The magnetic order is undecided, since the lowest states are too close to rank with confidence. One of them has opposed spins and no net moment, and the values are for another.", "This is the lowest state found from five collinear starts. The list's distances and energies, per U, are from rougher runs with fewer k-points, on the structure relaxed from parallel spins. With the full k-points, and relaxed only where that promised a gain, the best other state lies 0.1 meV per U higher. In the rougher runs, an opposed order at +0.3 meV per U has a gap in r²SCAN+U that is 0.06 eV wider than parallel spins'. The list leaves out the state without moments, which lies at +866.", "The electrons with a U may settle in several states, and this is the lowest that a search found in this cell."]}}